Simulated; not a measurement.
{"formula": "GdCrI6", "space_group": "C2", "property": "Mössbauer parameters", "of": {"nucleus": "155Gd"}, "method": {"name": "r²SCAN+rVV10", "program": "dft", "known_error": "In our tests its isomer shifts missed 17 measured ones by 0.02 mm/s on average, of a range of 0.7."}, "notes": ["The parameters are for atoms at rest. Velocities are for the γ ray of 86.5 keV. They are calculated without the U, on the structure and in the magnetic order that r²SCAN+U+rVV10 gave. The coupling is eQVzz, for the ground level's tabulated quadrupole moment Q of +1270 mb (Stone, IAEA, INDC(NDS)-0833, 2021).", "The isomer shift is against a source in SmPd₃, from the density at the nucleus by a straight line that is fitted to the measured shifts of 17 sites. Thirteen of those sites are in closely related silicides, and none is in an oxide. In our tests on three metals, Vzz was 0.4 to 1.6 times the measured one.", "Spin–orbit coupling is left out, which can move the gradients at and beside Gd and I. In our tests it moved some heavy elements' by next to nothing, and Bi's in Bi₂Se₃ by over half.", "The gradients are those of the magnetic state, whose order, uneven filling of the orbitals or slight distortion can give a site a gradient or an asymmetry that the structure's symmetry forbids.", "The remaining notes are on the crystal's structure and ground state.", "In our tests on five chlorides and bromides, the gap in r²SCAN with a U was up to 1.5 eV too narrow.", "With spin–orbit coupling a gap in r²SCAN+U+rVV10 is usually too narrow, so it needn't be nearer the real one than the gap without.", "r²SCAN+U+rVV10 can choose the wrong magnetic order, or give one to a crystal that really has none."], "caution": "The crystal's structure or ground state is in some doubt; see the notes after the results.", "structure": {"cell": {"a": 7.275, "b": 12.592, "c": 7.213, "beta": 109.33}, "sites": [["Gd", "2a", 0, 0, 0], ["Cr", "2a", 0, 0.6674, 0], ["I", "4c", 0.2338, 0.8197, 0.2469], ["I", "4c", 0.2287, 0.6695, 0.7613], ["I", "4c", 0.2303, 0.5136, 0.2438]], "relaxed_in": "r²SCAN+U+rVV10 (U = 1 eV on Cr)", "starting_structure": "a calculated one from the Open Quantum Materials Database"}, "values": {"sites": {"Gd": {"isomer_shift_mm_per_s": 0.51, "quadrupole_coupling_mm_per_s": 1.31, "Vzz_1e21_V_per_m2": 2.98, "asymmetry": 0.4, "Vzz_axis": "at 62° to its shortest bond (to I)"}}}, "ground_state": {"method": "r²SCAN+U+rVV10", "program": "dft", "energy_above_hull_meV_per_atom": 30, "magnetic_order": "ferromagnetic", "kind_of_order_is_decided_in_this_method": false}, "notes_on_the_results": {"notes": ["No hyperfine field is given, since in our tests at Eu and Gd its contact part was 3 to 8 times the whole measured field.", "The remaining notes are on the crystal's structure and ground state.", "The magnetic order is undecided, since the lowest states are too close to rank with confidence.", "The gap depends on the order: in r²SCAN+U+rVV10 and on the same k-points, another state, with opposed spins and no net moment, has a gap that is 0.22 eV wider."]}, "run_times": {"this_property": ["r²SCAN+rVV10 single point (8 atoms, 36 k-points, spin-polarised): 35 s on 4 vCPUs (Intel Xeon).", "r²SCAN+rVV10 single point (8 atoms, 5×5×5 k-mesh, spin-polarised): 10 s on 16 vCPUs (AMD EPYC).", "r²SCAN+rVV10 single point with electric field gradients (8 atoms, 5×5×5 k-mesh, spin-polarised): 95 s on 16 vCPUs (Intel Xeon).", "Together these used 30 vCPU-minutes."]}}